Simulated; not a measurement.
{"formula": "HfVO4", "space_group": "I4_1md", "property": "relaxed structure and formation energy", "method": {"name": "r²SCAN+U (U = 1 eV on V)", "program": "dft", "known_error": "On oxides and halides with a U in our tests, it missed measured formation enthalpies by 0.03 eV per atom and volumes by 1% on average. Its competing phases and elements may have used any of our builds. Put on one zero, their energies agreed within 0.13 meV per atom in nine of ten, but about one magnetic run in fifty ended in another state."}, "notes": ["A learned potential took the relaxation's first steps, and DFT finished it. No distortion of lower symmetry was looked for, except any that an order of spins or orbitals brings, so the crystal may be unstable against one.", "The values with spin–orbit coupling rest on a further run, with no atom moved and the spins started along c. All the others leave it out.", "The hull is built from a list of measured and predicted phases of these elements, in the same method. Most of those were relaxed by a learned potential and then loosely by DFT, which in a few left the potential's cell as it was.", "The energies of the metals with a U, and of O₂, F₂ and Cl₂, each have a shift that is fitted to measured formation enthalpies.", "A label such as O1 counts that element's sites, in the structure's order.", "The formation energy is relative to hcp Hf, V's fitted energy and O₂'s fitted energy.", "In our tests on six oxides and oxyhalides of Ti or V with one d electron, the gap in r²SCAN with a U was 0.1 to 0.7 eV too narrow in three, but about 0.8 too wide in the three whose measured gaps are only 0.1 to 0.2 eV.", "r²SCAN+U can choose the wrong magnetic order, or give one to a crystal that really has none.", "A U can give moments to a compound with one d electron that really has none, as it does the metal SrVO₃, and VO₂, whose ions really pair."], "caution": "Some of these results are doubtful; see the notes after them.", "structure": {"cell": {"a": 6.593, "c": 6.208}, "sites": [["Hf", "4a", 0, 0, 0], ["V", "4a", 0, 0, 0.4952], ["O", "8b", 0, 0.1908, 0.2673], ["O", "8b", 0, 0.2122, 0.7525]], "relaxed_in": "r²SCAN+U (U = 1 eV on V)", "before_relaxation": {"source": "a calculated one from the Alexandria database", "space_group": "I4_1md", "cell": {"a": 6.664, "c": 6.242}, "sites": [["Hf", "4a", 0, 0, 0], ["V", "4a", 0, 0, 0.4963], ["O", "8b", 0, 0.192, 0.2621], ["O", "8b", 0, 0.2066, 0.7458]]}}, "values": {"formation_energy_eV_per_atom": -3.098, "energy_above_hull_meV_per_atom": 84, "band_gap_eV": 0.96, "gap_is_direct": true, "least_direct_gap_eV": 0.96, "density_g_per_cm3": 7.22, "volume_Å3_per_atom": 11.24, "magnetic_order": "ferromagnetic", "kind_of_order_is_decided_in_this_method": true, "net_moment_μB_per_formula_unit": 1.0, "formation_energy_with_spin_orbit_eV_per_atom": -3.097, "band_gap_with_spin_orbit_eV": 0.96, "dimensions_of_bonding": 3, "is_polar": true, "nearest_neighbours_Å": {"V–O": 1.89, "Hf–O": 2.04}, "neighbours": {"Hf": "6 O (2 at 2.04 and 4 at 2.08 Å) [HfO₆ octahedron, angles 74 to 101°]", "V": "6 O (2 at 1.89, 2 at 1.90 and 2 at 2.12 Å) [VO₆ octahedron, uneven bonds, angles 82 to 97°]", "O1": "1 V at 1.89 Å and 2 Hf at 2.04 and 2.08 Å", "O2": "2 V at 1.90 and 2.12 Å and 1 Hf at 2.08 Å"}, "shortest_distances_of_other_pairs_Å": {"Hf–V": 3.07, "Hf–Hf": 3.64, "V–V": 3.64}, "lowest_mixture_of_other_formulas": [{"formula": "HfO2", "space_group": "P2_1/c", "share_of_atoms": 0.5, "formation_energy_eV_per_atom": -3.9, "structure_is_from": "the Materials Project"}, {"formula": "VO2", "space_group": "P2_1/c", "share_of_atoms": 0.5, "formation_energy_eV_per_atom": -2.465, "structure_is_from": "our own calculations"}], "energy_above_that_mixture_meV_per_atom": 84}, "notes_on_the_results": {"notes": ["Through its 6 O, Hf shares edges with 2 V, and corners with 4 Hf (Hf–O–Hf 124°) and 4 V. Through its 6 O, V shares edges with 2 Hf, and corners with 4 Hf and 4 V (V–O–V 130°).", "Another structure of this formula, one from Alexandria in space group C2/m, lies 36 meV per atom below the crystal. That structure has a formation energy of −3.134 eV per atom and 13.0 Å³ per atom, and is listed with 12 atoms in its primitive cell. On its own mesh of k-points, that structure's gap is 1.4 eV in r²SCAN+U (a full calculation may find another magnetic order, and a gap that differs by about 1 eV).", "Occupations of the d shells' natural orbitals, out of 1 for each spin, with U = 1 eV on V: V, majority 0.98, 0.36, 0.29, 0.23, 0.21 and minority 0.30, 0.28, 0.18, 0.16, 0.09.", "The electrons with a U may settle in several states, and this is the lowest that a search found in this cell.", "The band gap is direct, at the zone-boundary point k = (0.5, 0, 0.5). Both edges of the gap belong to the majority spin. Here k is in the reciprocal axes of the conventional cell."]}, "run_times": {"relaxation_and_ground_state": ["The learned potential PET-OMat, first guess at the structure, which DFT may not use (12 atoms): 9 s on 4 vCPUs (AMD EPYC).", "r²SCAN+U single point, 13 runs: from 5 s (12 atoms, 45 k-points, light settings) to 32 s (24 atoms, 32 k-points, spin-polarised, light settings) on 4 vCPUs (AMD EPYC), summing to 3.5 min.", "r²SCAN+U single point (24 atoms, 128 k-points, spin-polarised): 27 s on 16 vCPUs (AMD EPYC).", "r²SCAN+U search for the lowest filling of the orbitals, 2 runs (12 atoms, 3×3×3 k-mesh, spin-polarised, light settings): 5 to 30 s each on 4 vCPUs (AMD EPYC).", "r²SCAN+U relaxation (12 atoms, 192 k-points, spin-polarised, 8 steps): 17 s on 16 vCPUs (AMD EPYC).", "r²SCAN+U single point with band energies (12 atoms, 256 k-points, bands at 84 k-points, spin-polarised): 17 s on 16 vCPUs (AMD EPYC).", "r²SCAN+U single point with band energies, 2 runs (12 atoms, spin-polarised): 14 s (5×5×5 k-mesh, bands at 13 k-points) and 20 s (256 k-points, bands at 21 k-points) on 4 vCPUs (AMD EPYC).", "r²SCAN+U+SOC single point with band energies (12 atoms, 5×5×5 k-mesh, bands at 13 k-points): 12 s on 16 vCPUs (AMD EPYC).", "Together these used 39 vCPU-minutes."]}}